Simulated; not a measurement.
{"formula": "HfZr3Ru4", "space_group": "R-3m", "property": "electric field gradients and quadrupole couplings", "method": {"name": "r²SCAN", "program": "dft", "known_error": "In our tests on 74 crystals, 83 quadrupole couplings of various elements lay typically 10% from the measured ones, and within 25% four times in five, though small ones can be far off."}, "notes": ["The gradients are for atoms at rest. Vzz is the tensor's principal value of largest size. A coupling is the size of eQVzz/h, for the isotope's tabulated quadrupole moment Q (Stone, IAEA, INDC(NDS)-0833, 2021). A site's number counts its element's sites in the structure's order.", "Spin–orbit coupling is left out, which can move the gradients at and beside Hf. In our tests it moved some heavy elements' by next to nothing, and Bi's in Bi₂Se₃ by over half."], "caution": "Some of these results are doubtful; see the notes after them.", "values": {"sites": {"Hf": {"Vzz_1e21_V_per_m2": -0.29, "asymmetry": 0.0, "Vzz_axis": "along c (towards a neighbouring Ru)", "isotope": "177Hf", "quadrupole_coupling_size_MHz": 23.9, "highest_NQR_line_MHz": 5.12}, "Zr1": {"Vzz_1e21_V_per_m2": 0.12, "asymmetry": 0.0, "isotope": "91Zr", "quadrupole_coupling_size_MHz": 0.516, "highest_NQR_line_MHz": 0.155}, "Zr2": {"Vzz_1e21_V_per_m2": 0.01}, "Ru1": {"Vzz_1e21_V_per_m2": -0.43, "asymmetry": 0.0, "isotope": "101Ru", "quadrupole_coupling_size_MHz": 4.77, "highest_NQR_line_MHz": 1.43}, "Ru2": {"Vzz_1e21_V_per_m2": 0.45, "asymmetry": 0.0, "isotope": "101Ru", "quadrupole_coupling_size_MHz": 4.95, "highest_NQR_line_MHz": 1.49}}}, "structure": {"cell": {"a": 4.599, "c": 22.531}, "sites": [["Hf", "3a", 0, 0, 0], ["Zr", "3b", 0, 0, 0.5], ["Zr", "6c", 0, 0, 0.2505], ["Ru", "6c", 0, 0, 0.1246], ["Ru", "6c", 0, 0, 0.3746]], "relaxed_in": "r²SCAN", "starting_structure": "a guess, made by putting other elements into another crystal's structure, and relaxing or resizing it with learned potentials"}, "ground_state": {"method": "r²SCAN", "program": "dft", "energy_above_hull_meV_per_atom": 0, "magnetic_order": "none"}, "notes_on_the_results": {"notes": ["At Zr1, Zr2, Ru1 and Ru2, a coarser mesh of k-points may change the gradient by up to a quarter, or by 0.04 × 10²¹ V/m² where it is small.", "At Zr2 the asymmetry comes out as 0.00, and 91Zr's coupling and highest NQR line as 0.028 and 0.008 MHz. Only Vzz is given as a value, and it shows only that the gradient is near zero, since in a metal so small a one may be mostly the k-mesh's noise."]}, "run_times": {"this_property": ["r²SCAN single point with electric field gradients (8 atoms, 2,916 k-points): 15 s on 16 vCPUs (AMD EPYC).", "r²SCAN single point with electric field gradients (8 atoms, 1,372 k-points): 26 s on 4 vCPUs (AMD EPYC).", "Together these used 5.7 vCPU-minutes."]}}